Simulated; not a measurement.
{"formula": "Mn3Sn2", "space_group": "Pnma", "property": "Bader charges", "method": {"name": "r²SCAN, with Bader's analysis of the density", "program": "our DFT code", "known_error": "In our tests on over 100 crystals, our DFT code's and VASP's mean charges of an element differed by 0.01 e in the median, and by about 0.3 e at most, in perchlorates, where our DFT code's match a calculation with all the electrons."}, "notes": ["Sites are numbered by element in the order of the structure's list, and are given only where an element's atoms differ by 0.05 e or more.", "A Bader charge is not an oxidation state: in a salt it's usually smaller, and in an alloy it also counts how the atoms share the space.", "Our own script averages the atoms' charges, and gives any maximum of the density on a bond between two like atoms of a non-metal or metalloid to those atoms.", "Electrons between the atoms, as in an electride, count as an atom's unless the density has a maximum there.", "The values leave out spin–orbit coupling.", "The remaining notes are on the crystal's structure and ground state.", "r²SCAN can give a metal moments that are too large, or that the real one lacks, and can choose the wrong order.", "r²SCAN's large moments on Mn made several metals' volumes over 5% too large in our tests."], "caution": "The crystal's structure or ground state is in some doubt; see the notes after the results.", "values": {"mean_charges_e": {"Mn": 0.31, "Sn": -0.46}, "charges_of_unlike_sites_e": {"Mn1": 0.21, "Mn2": 0.35, "Sn1": -0.53, "Sn2": -0.39}, "mean_basin_volumes_Å3": {"Mn": 14.0, "Sn": 25.2}}, "structure": {"cell": {"a": 7.611, "b": 5.597, "c": 8.667}, "sites": [["Mn", "4c", 0.0892, 0.25, 0.1208], ["Mn", "8d", 0.2339, 0.5074, 0.8692], ["Sn", "4c", 0.4021, 0.25, 0.6409], ["Sn", "4c", 0.4387, 0.25, 0.0954]], "relaxed_in": "r²SCAN", "starting_structure": "a calculated one from the Materials Project"}, "ground_state": {"method": "r²SCAN", "program": "our DFT code", "energy_above_hull_meV_per_atom": 0, "magnetic_order": "ferromagnetic", "kind_of_order_is_decided_in_this_method": false}, "notes_on_the_results": {"notes": ["The remaining notes are on the crystal's structure and ground state.", "Learned potentials relaxed some other structures of this formula and put them higher, and DFT didn't calculate them, so one may still be lower.", "The magnetic order is undecided, since the lowest states are too close to rank with confidence."]}, "run_times": {"this_property": ["Our DFT code, r²SCAN single point with Bader charges (20 atoms, 240 k-points, spin-polarised): 51 s on 16 vCPUs (AMD EPYC)."]}}